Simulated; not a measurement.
{"material": "amorphous Sn₅₉Mg₂₁Si₂₀ oxide", "nominal_atomic_percent": {"Mg": 7.53, "O": 64.16, "Si": 7.17, "Sn": 21.15}, "how_its_cells_were_made": "The learned potential PET-MAD-S 1.6 cooled 6 melts of about 99 atoms (starting temperature 3200 to 3700 K) at 70 to 81 K/ps, with its pressure corrected to DFT's, to 45% of their starting temperature, and then to 300 K in a few ps. VASP, in r²SCAN+rVV10 without spin, then relaxed each glass's atoms and volume at 0 K. Springs kept the hot anions from pairing. So fast a quench leaves more disorder than a real glass has, and the composition may really crystallise or unmix.", "cell": "Number 6 of 6. One cell's values scatter about the glass's.", "atoms_in_the_cell": {"Mg": 8, "O": 64, "Si": 7, "Sn": 21}, "structure": {"method": "A learned potential's quench, last relaxed in r²SCAN+rVV10 by our DFT code.", "cubic_cell_side_angstrom": 10.645, "positions_angstrom": {"Mg": [[8.42, 1.88, 7.01], [7.11, 7.25, 8.44], [10.63, 9.37, 1.22], [7.91, 4.65, 6.41], [5.66, 9.56, 3.39], [1.1, 1.49, 9.96], [3.12, 8.02, 3.42], [1.85, 7.09, 6.19]], "O": [[7.54, 9.98, 4.55], [8.72, 2.87, 0.13], [4.53, 8.24, 1.63], [1.53, 8.3, 4.62], [10.41, 1.99, 6.56], [6.43, 6.48, 1.77], [4.08, 2.28, 9.04], [4.46, 6.08, 10.6], [7.6, 1.88, 2.6], [3.61, 10.05, 3.01], [0.6, 8.73, 7.98], [0.56, 10.52, 5.41], [10.63, 6.21, 1.95], [9.7, 4.81, 5.65], [2.72, 8.1, 10.08], [6.31, 1.11, 0.4], [8.97, 7.25, 8.06], [3.09, 8.53, 6.81], [5.98, 4.1, 3.11], [0.77, 2.53, 0.98], [4.77, 10.36, 5.07], [2.87, 1.29, 5.62], [7.08, 8.56, 6.66], [8.89, 4.37, 2.45], [3.48, 4.71, 8.41], [2.23, 1.38, 3.33], [8.97, 3.76, 7.97], [7.6, 9.88, 9.79], [1.96, 0.49, 8.17], [0.71, 6.12, 7.53], [5.39, 7.93, 4.45], [4.87, 10.2, 7.84], [0.56, 3.52, 3.41], [4.64, 3.32, 6.48], [8.18, 5.75, 10.32], [9.86, 1.46, 3.67], [3.41, 5.84, 5.83], [9.6, 8.5, 5.47], [8.77, 10.55, 6.86], [4.93, 1.66, 3.58], [1.44, 5.84, 4.36], [2.34, 4.79, 0.77], [10.17, 9.45, 3.14], [0.15, 6.97, 9.98], [7.01, 9.62, 1.91], [5.23, 7.23, 7.67], [7.42, 2.8, 5.69], [8.85, 8.22, 0.86], [6.69, 5.08, 8.05], [7.17, 1.84, 8.65], [4.02, 10.36, 10.17], [3.9, 6.19, 3.32], [8.27, 6.52, 3.55], [3.26, 3.8, 3.85], [6.36, 7.94, 10.41], [6.18, 5.22, 5.46], [1.78, 8.14, 1.87], [3.91, 2.74, 1.14], [1.37, 3.08, 8.64], [9.38, 0.43, 1.18], [10.06, 0.85, 9.11], [1.4, 10.46, 0.41], [1.71, 3.56, 6.02], [6.0, 3.8, 0.04]], "Si": [[2.97, 5.3, 4.34], [3.64, 0.68, 4.21], [8.25, 9.34, 5.9], [0.19, 9.14, 4.59], [7.46, 8.96, 0.47], [10.5, 7.27, 8.4], [5.31, 7.13, 0.75]], "Sn": [[2.96, 9.41, 8.58], [10.2, 5.32, 3.81], [1.6, 6.63, 0.58], [4.0, 4.15, 10.24], [8.51, 0.07, 2.99], [5.07, 8.79, 6.33], [8.63, 6.25, 1.5], [5.91, 2.58, 1.73], [5.72, 3.09, 4.83], [6.1, 6.17, 3.71], [0.09, 0.02, 7.42], [5.44, 0.83, 9.26], [3.03, 9.56, 1.03], [4.87, 5.36, 7.15], [7.65, 4.06, 9.51], [2.24, 3.14, 2.21], [2.93, 2.56, 7.36], [0.21, 4.09, 7.28], [0.89, 1.93, 4.84], [9.66, 2.61, 1.99], [8.38, 1.01, 10.14]]}}, "density": {"method": "The volume that VASP's r²SCAN+rVV10 gave after the learned potential's quench.", "known_error": "It was 4% from the measured density (root mean square) in 45 oxide glasses and dense films.", "g_per_cm3": 5.38}, "thermal_conductivity": {"method": "Calculated by the harmonic theory of Allen and Feldman, in r²SCAN+rVV10 without spin, by our plane-wave PAW DFT code. That relaxed the cell's atoms again at its volume, to 0.003 eV/Å, and found its force constants by perturbation theory, at 500 eV and Γ. They were interpolated to 4×4×4 wavevectors, with the long-ranged forces of the Born charges. A mode's diffusivity sums its couplings to the others by the heat flux, and we gave that sum's delta function a Gaussian's standard deviation of 1.2 meV, which is four spacings of the lower half of the modes. The modes have Bose–Einstein statistics, and the structure is frozen at every temperature. Anharmonicity, the long free paths of sound waves, any electrons' heat and a film's interfaces are left out.", "known_error": "It usually reads low, and it failed its check on films. For about 55 bulk oxide glasses at room temperature, it gave a median 0.8 of the measured value, and 0.65 to 1.1 for eight in ten. About a quarter of those were measured as diffusivities, which we multiplied by our own heat capacities. For 19 oxide and nitride films the median was 0.8 too, but that range was 0.5 to 1.6, and it predicted the changes between one laboratory's films no better than assuming none. In–Zn and In–Ga–Zn oxides read 0.45 to 0.75, and no oxide of Hf or Zr could be checked. Other temperatures are nearly unchecked, and the cold values can be much lower still, as Si₃N₄'s was at 100 K.", "at_300_k_w_per_m_k": 0.853, "along_x_y_and_z_at_300_k_w_per_m_k": [0.881, 0.795, 0.884], "by_temperature_w_per_m_k": {"100 K": 0.435, "150 K": 0.601, "200 K": 0.716, "250 K": 0.796, "300 K": 0.853, "400 K": 0.924, "500 K": 0.963, "600 K": 0.987}}, "dielectric_response": {"method": "Perturbation theory in r²SCAN+rVV10 by our DFT code, on a shifted 2×2×2 mesh, with the ions' part from the harmonic modes at Γ. One soft mode can dominate that part in a cell.", "known_error": "These weren't themselves checked against measurements. In 356 oxide cells both constants were a median 2% above those of a method in VASP, whose static constant erred by about 25% against measured oxides. That one was 1.6 to 1.8 times too high for five of nine films with much La or Zr, and only 0.4 to 0.6 of the four highest measured constants, those of Nb₂O₅, SrTa₂O₆, LaLuO₃ and a bismuth borate.", "electronic_dielectric_constant": 3.67, "static_dielectric_constant": 12.4, "mean_born_charges_e": {"Mg": 2.18, "O": -1.97, "Si": 3.39, "Sn": 4.04}}, "run_times": ["r²SCAN+rVV10 relaxation, perturbation theory with a field and Allen–Feldman sums in our DFT code (100 atoms): 652 s on 16 vCPUs (AMD EPYC)."]}